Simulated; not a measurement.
{"property": "migration barrier of a dopant or an impurity", "host": "GeO2", "host_structure": "rutile", "guest": "Mn", "defect": "interstitial Mn", "charge": 1, "unpaired_electrons": 4, "choice_of_charge": "A rough first look in r²SCAN tried the charges +3, +2, +1 and 0, and set aside 0, for which it had no lowest form that held its carriers. This one was taken as the lowest of the rest over part of the gap. It needn't be the stable one at a given Fermi level.", "definition": "The highest point of the lowest path that was found on which the guest can travel without end in at least one direction, counted from the defect's lowest form (a form is a relaxed local minimum), at a fixed charge and spin. As for diffusion in equilibrium, the path needn't pass through that form, though a guest that starts there has to get out of it first. The guest may take a host atom's site while that atom stays beside it (within 3.3 Å for the lowest form, unless the path has a lower one, and about 4.7 Å on the way, or 0.3 Å more in the larger cell). It leaves out the energy to form the defect, and any trapping at others.", "method": "Plane-wave PAW DFT in our DFT code, on the host's r²SCAN lattice, with the supercell fixed and all atoms free. Forms were relaxed from many starts and joined by climbing-image elastic bands, in r²SCAN at 420 eV, in 96 sites with one mean-value k-point. The search then went on from its low forms and hops in 288 sites with one mean-value k-point. In all it took 68 relaxations and 41 bands in r²SCAN. r²SCAN's barrier is from single points on the deciding structures, at 520 eV with 2×2×2 k-points. HSE06's adds to each of those the change from r²SCAN to HSE06 in the 96-site cell, where both relaxed the forms and the bands. HSE06 had no search of its own. The number of unpaired electrons was held, and a path on which it changes could be lower. A charged cell has a uniform background, and no correction, which would nearly cancel in a barrier. There is no zero-point, thermal, spin–orbit or added dispersion term.", "known_errors": "Against measured barriers of interstitials, r²SCAN missed 13 in covalent semiconductors, mostly silicon, by 0.11 eV on average (at worst 0.75 too low); 5 of H, Li and He in TiO₂, SnO₂ and In₂O₃ by 0.42 eV on average (at worst 1.15 too low); and 10 loosely measured ones, most in nitrides, by 0.43 eV on average (at worst 1.15 too low). HSE06 did about as well. None was of a halogen or in HfO₂, ZrO₂ or Al₂O₃, and a measured barrier can include trapping or be along a harder direction. The search can miss a lower form or path. A second one, with other random starts and twice the effort, moved 3 of 97 barriers by over 0.1 eV. VASP, on the same structures, came within 0.02 eV of 18 r²SCAN barriers of closed-shell defects in hosts with a gap, on average, and 0.11 at worst.", "doubts": ["Some of these results are doubtful; see the notes after them."], "migration_barrier_eV": {"r2SCAN": 0.88, "HSE06": 0.89}, "r2SCAN_barrier_is_for_travel": "along [0 0 1]", "directions": {"about": "These are r²SCAN's as relaxed, and those by extent count from form A. Directions and planes are in the conventional cell, and stand for their equivalents, which together may span more dimensions than one path does. All but the lowest had a lighter search, and so are upper bounds.", "r2SCAN_barriers_by_extent_of_travel_eV": {"along [0 0 1]": 0.84, "in all three dimensions": 1.54}}, "path": {"about": "Structures and energies here are r²SCAN's as relaxed, before the final single points, and energies count from form A. A letter stands for all of a form's copies by symmetry, and a hop may be taken either way. Up to five of the lowest forms are listed, with those on the path. Other atoms than those named may lie well off their sites.", "forms": {"A": {"r2SCAN_energy_eV": 0.0, "is": "Mn between the sites. Nearest to the guest are 4 O at 1.87 to 2.00 Å and 1 Ge at 2.20 Å."}, "B": {"r2SCAN_energy_eV": 0.9, "is": "Mn on a site of Ge, with a displaced Ge atom 2.8 Å from it. Nearest to the guest are 6 O at 1.85 to 2.17 Å."}}, "hops": [{"hop": 1, "between": ["A", "A"], "largest_moves": "Mn by 1.7 Å", "r2SCAN_energies_along_it_eV": [0.0, 0.7, 0.84, 0.75, 0.36, 0.0], "is_the_highest": true, "its_moments_or_occupations_change_on_the_way": true}], "a_sequence_of_hops_that_repeats": [1], "at_the_highest_saddle": "Nearest to the guest are 4 O at 1.94 Å."}, "r2SCAN_as_relaxed_by_sites_in_the_supercell_eV": {"96": 1.12, "288": 0.84, "96, for the larger cell's form and saddle": 1.12}, "structures": {"about": "The cells are the host's r²SCAN ones. The atoms are those within 4.5 Å of the guest, in Å from it, as r²SCAN relaxed them. The saddle needn't lie beside the lowest form.", "space_group": "P4_2/mnm (136)", "conventional_cell_ang": [[4.41, 0.0, 0.0], [0.0, 4.41, 0.0], [0.0, 0.0, 2.87]], "supercell_ang": [[8.821, 8.821, 8.609], [8.821, -8.821, -8.609], [-8.821, 8.821, -8.609]], "lowest_form": ["Mn 0.00 0.00 0.00", "O -1.86 0.23 0.00", "O 0.86 0.65 1.62", "O 0.86 0.65 -1.62", "O 1.29 -1.53 0.00", "Ge -0.26 2.19 0.00", "O -0.97 -1.93 1.40", "O -0.97 -1.93 -1.40", "Ge 2.21 -0.66 1.50", "Ge 2.21 -0.66 -1.50", "Ge -0.16 -2.94 0.00", "O 2.96 0.21 0.00", "Ge -2.51 -0.68 1.45", "Ge -2.51 -0.68 -1.45", "O -1.02 2.54 1.56", "O -1.02 2.54 -1.56", "O -1.52 0.22 2.83", "O -1.52 0.22 -2.83", "Ge -0.11 1.53 2.90", "Ge -0.11 1.53 -2.90", "O 1.28 3.04 0.00", "O 1.28 -1.54 2.89", "O 1.28 -1.54 -2.89", "O -3.30 -1.59 0.00", "Ge -0.13 -2.82 2.87", "Ge -0.13 -2.82 -2.87", "O 0.71 -3.71 1.44", "O 0.71 -3.71 -1.44", "O -3.79 0.70 1.46", "O -3.79 0.70 -1.46", "O 3.02 0.18 2.93", "O 3.02 0.18 -2.93", "O 3.47 -2.01 1.44", "O 3.47 -2.01 -1.44", "O 1.23 2.93 2.86", "O 1.23 2.93 -2.86", "O -3.20 2.91 0.00", "O 3.42 2.43 1.44", "O 3.42 2.43 -1.44", "O 0.72 0.69 4.33", "O 0.72 0.69 -4.33", "O -1.52 -4.19 0.00"], "highest_saddle": ["Mn 0.00 0.00 0.00", "O 1.55 -0.94 0.71", "O -0.94 -1.55 -0.71", "O 0.94 1.55 -0.71", "O -1.55 0.94 0.71", "O 0.82 1.35 2.06", "O 1.35 -0.83 -2.06", "O -0.83 -1.35 2.06", "O -1.35 0.83 -2.06", "Ge -0.06 -2.51 0.74", "Ge 0.06 2.51 0.74", "Ge -2.51 0.06 -0.74", "Ge 2.51 -0.06 -0.74", "Ge 2.29 -0.01 2.16", "Ge -2.29 0.01 2.16", "Ge 0.01 2.29 -2.16", "Ge -0.01 -2.29 -2.16", "O 3.13 0.88 0.71", "O 0.87 -3.13 -0.71", "O -3.13 -0.88 0.71", "O -0.88 3.13 -0.71", "O 3.11 0.86 -2.17", "O 0.86 -3.11 2.17", "O -0.86 3.11 2.17", "O -3.11 -0.86 -2.17", "O 1.35 -0.85 3.55", "O -1.35 0.85 3.55", "O 0.85 1.35 -3.55", "O -0.85 -1.35 -3.55", "O 1.41 3.67 0.72", "O -1.41 -3.67 0.72", "O 3.67 -1.41 -0.72", "O -3.67 1.41 -0.72", "Ge 0.01 2.19 3.57", "Ge -0.01 -2.19 3.57", "Ge 2.19 -0.01 -3.57", "Ge -2.19 0.01 -3.57", "O 3.61 -1.36 2.15", "O -3.61 1.36 2.15", "O 1.36 3.61 -2.15", "O -1.36 -3.61 -2.15"]}, "notes_on_the_results": {"doubts": ["At the lowest form or the saddle a carrier is only weakly bound, and spreads over much of the supercell."]}, "warnings_in_any_run_including_those_set_aside": {"cutoff_below_recommended": "The cutoff of 420 eV is below the recommended 500 eV.", "changed_orbitals": "An atom's p, d or f electrons moved to other orbitals or atoms between two SCF runs.", "changed_spin": "The magnetic moment of an atom or the cell changed by 0.4 Bohr magnetons between two SCF runs.", "neb_electronic_states": "The barrier may be based on energies from two different electronic states.", "gap_may_close": "The band gap may be spurious or overestimated because this calculation uses exact exchange with too few k-points."}, "run_times": ["a first look at one charge, with several r²SCAN relaxations side by side, in our DFT code (97 atoms): 545 s on 16 vCPUs (AMD EPYC).", "a stretch of the search, which is many r²SCAN relaxations and elastic bands, in our DFT code, 2 runs (97 atoms): 5,634 to 6,412 s each on 16 vCPUs (AMD EPYC).", "r²SCAN single point, in our DFT code, 5 runs (97 atoms): 14 to 32 s each on 16 vCPUs (AMD EPYC).", "a stretch of the search, which is many r²SCAN relaxations and elastic bands, in our DFT code (289 atoms): 4,183 s on 32 vCPUs (AMD EPYC).", "r²SCAN single point, at the higher cutoff and on the finer mesh, in our DFT code, 2 runs (289 atoms): 679 to 698 s each on 16 vCPUs (AMD EPYC).", "relaxations in r²SCAN and then in HSE06, in our DFT code (97 atoms): 258 s on 16 vCPUs (AMD EPYC).", "elastic bands in r²SCAN and then in HSE06, with their ends' relaxations, in our DFT code (97 atoms): 1,909 s on 16 vCPUs (AMD EPYC).", "HSE06 single point, in our DFT code (97 atoms): 171 s on 16 vCPUs (Intel Xeon)."]}